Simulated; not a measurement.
{"formula": "LaRh6SiAs3", "space_group": "P-6m2", "property": "plasma frequency and Fermi velocity", "method": {"name": "r²SCAN", "program": "The DFT code and BoltzTraP2 26.3.1", "known_error": "In our tests on 28 metals, its plasma frequencies missed the measured ones by 13% in the median and were mostly too high, most of all in the magnets Fe and FeSn, at 1.7 and 2.6 times the measured."}, "notes": ["BoltzTraP2 interpolated the bands from 666 irreducible k-points. The sums over the Fermi surface are at 300 K, without spin–orbit coupling. The plasma frequency is Drude's, unscreened. All electrons are taken to have one mean free path λ, which isn't calculated. Correlations that make electrons heavier are left out."], "values": {"plasma_frequency_eV": 3.33, "rms_fermi_velocity_1e5_m_per_s": 3.73, "resistivity_times_mean_free_path_1e-16_ohm_m2": 17.5, "lowest_plasma_frequency_eV": 3.28, "highest_plasma_frequency_eV": 3.35, "resistivity_times_mean_free_path_along_best_axis_1e-16_ohm_m2": 17.4, "resistivity_times_mean_free_path_along_worst_axis_1e-16_ohm_m2": 17.7}, "structure": {"cell": {"a": 7.165, "c": 3.853}, "sites": [["La", "1a", 0, 0, 0], ["Rh", "3j", 0.5313, 0.4687, 0], ["Rh", "3k", 0.2036, 0.7964, 0.5], ["Si", "1c", "1/3", "2/3", 0], ["As", "3k", 0.8069, 0.1931, 0.5]], "relaxed_in": "r²SCAN", "starting_structure": "a calculated one from the Open Quantum Materials Database"}, "ground_state": {"method": "r²SCAN", "program": "dft", "energy_above_hull_meV_per_atom": 0, "magnetic_order": "none"}, "notes_on_the_results": {"notes": ["The plasma frequency is 3.35 eV in the ab plane and 3.28 along c, with a root mean square of 3.33. On their own k-mesh, these sums have 0.47 states per eV and atom at the Fermi level.", "The resistivity times λ is 17.4 × 10⁻¹⁶ Ω m² in the ab plane and 17.7 along c, with a harmonic mean of 17.5."]}, "run_times": {"this_property": ["r²SCAN single point with band energies (11 atoms, 360 k-points, bands at 56 k-points): 36 s on 4 vCPUs (AMD EPYC).", "r²SCAN single point with band energies, 6 runs (11 atoms, 360 k-points): from 12 s (bands at 108 k-points) to 29 s (bands at 320 k-points) on 16 vCPUs, summing to 2.2 min.", "BoltzTraP2, band interpolation and Boltzmann transport, 4 runs (11 atoms, 4 bands): from 3 s (56 irreducible k-points) to 6 s (666 irreducible k-points) on 4 vCPUs (AMD EPYC), summing to 15 s.", "Together these used 39 vCPU-minutes."]}}